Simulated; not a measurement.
{"formula": "ScGaSn", "space_group": "Cmcm", "property": "plasma frequency and Fermi velocity", "method": {"name": "r²SCAN", "program": "The DFT code and BoltzTraP2 26.3.1", "known_error": "In our tests on 28 metals, its plasma frequencies missed the measured ones by 13% in the median and were mostly too high, most of all in the magnets Fe and FeSn, at 1.7 and 2.6 times the measured."}, "notes": ["BoltzTraP2 interpolated the bands from 290 irreducible k-points. The sums over the Fermi surface are at 300 K, without spin–orbit coupling. The plasma frequency is Drude's, unscreened. All electrons are taken to have one mean free path λ, which isn't calculated. Correlations that make electrons heavier are left out."], "structure": {"cell": {"a": 4.157, "b": 14.761, "c": 4.09}, "sites": [["Sc", "4c", 0, 0.0971, 0.25], ["Ga", "4c", 0, 0.7457, 0.25], ["Sn", "4c", 0, 0.4248, 0.25]], "relaxed_in": "r²SCAN", "starting_structure": "a calculated one from the Alexandria database"}, "values": {"plasma_frequency_eV": 5.09, "rms_fermi_velocity_1e5_m_per_s": 6.43, "resistivity_times_mean_free_path_1e-16_ohm_m2": 13.3, "lowest_plasma_frequency_eV": 4.32, "highest_plasma_frequency_eV": 6.33, "resistivity_times_mean_free_path_along_best_axis_1e-16_ohm_m2": 9.27, "resistivity_times_mean_free_path_along_worst_axis_1e-16_ohm_m2": 17.6}, "ground_state": {"method": "r²SCAN", "program": "dft", "energy_above_hull_meV_per_atom": 108, "magnetic_order": "none"}, "notes_on_the_results": {"notes": ["The plasma frequency is 6.33 eV along c, 4.36 along b and 4.32 along a, with a root mean square of 5.09. On their own k-mesh, these sums have 0.50 states per eV and atom at the Fermi level.", "The resistivity times λ is 9.27 × 10⁻¹⁶ Ω m² along c, 16.6 along a and 17.6 along b, with a harmonic mean of 13.3."]}, "run_times": {"this_property": ["r²SCAN single point with band energies (6 atoms, 384 k-points, bands at 116 k-points): 15 s on 4 vCPUs (Intel Xeon).", "r²SCAN single point with band energies, 2 runs (6 atoms, 384 k-points): 8 s (bands at 290 k-points) and 8 s (bands at 320 k-points) on 16 vCPUs (Intel Xeon).", "BoltzTraP2, band interpolation and Boltzmann transport, 2 runs (6 atoms, 5 bands): 7 s (116 irreducible k-points) and 8 s (290 irreducible k-points) on 4 vCPUs (AMD EPYC).", "Together these used 6.3 vCPU-minutes."]}}